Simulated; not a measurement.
{"formula": "BaSO4", "space_group": "Pnma", "property": "relaxed structure and ground state", "method": {"name": "RPBE", "program": "dft", "in_general": "The crystal is relaxed with density functional theory in a plane-wave PAW code, using RPBE, a GGA functional, with spin. DFT starts from a learned potential's guess (PET-MAD or PET-OMat) where that lies near the starting structure, and from the starting structure too where the guess goes far. A few collinear magnetic orders are tried wherever a moment survives, and the relaxation keeps the starting symmetry unless such an order lowers it. All this is at 0 K, for perfectly ordered crystals, without zero-point energy, spin–orbit coupling, a Hubbard U or long-range dispersion forces."}, "values": {"volume_Å3_per_atom": 16.04, "density_g_per_cm3": 4.03, "formation_energy_eV_per_atom": -2.068, "band_gap_eV": 5.91, "least_direct_gap_eV": 5.97, "magnetic_order": "none"}, "structure": {"cell": {"a": 9.143, "b": 5.692, "c": 7.398}, "sites": [["Ba", "4c", 0.1869, 0.25, 0.1558], ["S", "4c", 0.0611, 0.25, 0.6894], ["O", "4c", 0.1789, 0.25, 0.5482], ["O", "4c", 0.4118, 0.25, 0.89], ["O", "8d", 0.0799, 0.0346, 0.8082]], "relaxed_in": "RPBE", "starting_structure": "a measured one from the Crystallography Open Database", "before_relaxation": {"space_group": "Pnma", "cell": {"a": 8.881, "b": 5.454, "c": 7.157}, "sites": [["Ba", "4c", 0.1845, 0.25, 0.1584], ["S", "4c", 0.0625, 0.25, 0.691], ["O", "4c", 0.1824, 0.25, 0.5501], ["O", "4c", 0.412, 0.25, 0.8927], ["O", "8d", 0.0806, 0.0301, 0.8111]]}}, "measured": ["Measured at 293 K: a = 8.881 Å, b = 5.454 Å and c = 7.157 Å (Paulsen et al., Zeitschrift für Kristallographie - New Crystal Structures, 2023; COD 8107510). The relaxed volume is 11.1% larger. In the measured cell, the relaxed fractional coordinates put every atom within 0.04 Å of its measured place."], "notes_on_the_results": {"notes": ["Relaxed BaSO₄: space group Pnma, 24 atoms in the primitive cell, 16.04 Å³ per atom, 4.03 g/cm³", "Neighbours: Ba has 12 O at 2.84 to 3.45 Å. S has 4 O (1 at 1.49, 1 at 1.50 and 2 at 1.52 Å). O1 has 1 S at 1.50 Å and 3 Ba (1 at 2.90 and 2 at 3.20 Å). O2 has 1 S at 1.49 Å and 3 Ba (1 at 2.84 and 2 at 3.45 Å). O3 has 1 S at 1.52 Å and 3 Ba (1 at 2.90, 1 at 2.94 and 1 at 3.01 Å). The shortest Ba–S distance is 3.64 Å.", "Formation energy: −2.068 eV per atom, from bcc Ba (space group Im-3m), orthorhombic S₈ (space group Fddd) and O₂ molecules.", "Magnetism: no moments survive from a start with parallel spins.", "Band gap (RPBE): 5.91 eV, indirect, from a point near k = (0, 0, 0.36) to Γ. The least direct gap is 5.97 eV, at Γ. Here k is in the reciprocal axes of the conventional cell."]}, "run_times": {"this_calculation": ["The learned potential PET-MAD, first guess at the structure, which DFT may not use (24 atoms): 11 s on 4 vCPUs (Intel Xeon).", "RPBE single point, 2 runs (24 atoms): 15 s (96 k-points) and 23 s (36 k-points, spin-polarised) on 4 vCPUs (AMD EPYC).", "RPBE relaxation (24 atoms, 36 k-points, 11 steps): 63 s on 4 vCPUs (AMD EPYC).", "RPBE single point with band energies (24 atoms, 24 k-points, bands at 55 k-points): 7 s on 16 vCPUs (AMD EPYC).", "RPBE single point with band energies, 2 runs (24 atoms, 24 k-points): 7 s (bands at 7 k-points) and 11 s (bands at 22 k-points) on 4 vCPUs (AMD EPYC).", "Together these used 11 vCPU-minutes."]}}